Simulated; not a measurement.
{"material": "Al0.75Sc0.25N with Y on 8.33% of the cation sites, as a (0001) film at -1% biaxial strain", "series": ["Wurtzites with 4 Y on cation sites, in a cell of 48 formula units, as a film at -1% strain: the host changes", "Al0.75Sc0.25N with 4 X on cation sites, in a cell of 48 formula units, as a film at -1% strain: the element X changes", "Al0.75Sc0.25N with 4 Y on cation sites, in a cell of 48 formula units, as a film: the strain changes", "Al0.75Sc0.25N with n Y on cation sites, in a cell of 48 formula units, as a film at -1% strain: the number n changes"], "method": "Plane-wave PAW DFT in our DFT code, with static nuclei, in a neutral periodic cell of 48 formula units, Al32Sc12Y4N48. Structures were searched with the learned potential PET-MAD, which also proposed the steps, and relaxed on r²SCAN+rVV10's forces at the k-point (¼, ¼, ¼). Values in r²SCAN, PBEsol and LDA are each relaxed again in that functional, on its own lattice, and HSE06's are single points on the r²SCAN+rVV10 structures. Energies, gaps and charges are taken on four k-points that include Γ, after a search for lower electronic states, which also tries spin in the main method, and in the others if the gap is narrow. A gap is between the last filled and the first empty level there, a defect's included. The smooth cutoff is centred at 570 eV, or 510 eV in HSE06. The film is a bulk cell with no surfaces, whose plane is held at this strain from the same composition's stress-free wurtzite phase (positive is tensile). Its height is free. The cations are in one fixed quasi-random arrangement. VASP 6.6.1 repeated the r²SCAN+rVV10 points at (¼, ¼, ¼) and 600 eV. Coordinations are Hoppe's effective ones, with their weighted bond lengths. The layered structure is the wurtzite's own cell, relaxed with each column's mean buckling held at zero, so it needn't be a minimum. Two cells' levels are lined up by the mean electrostatic potential at their N atoms. There is no vibrational, surface or interface energy.", "known_errors": ["The checks against measurements give mean differences, for r²SCAN+rVV10 unless another method is named. Our marks were set beforehand. A value's is in brackets, and changes between compositions or stresses have to be within 50% of their size, with 80% going the right way.", "The lattice constant a, against AlScN and GaScN films: 0.8% off on 13 values (mark 1%); the changes are 31% off; 9 of 9 go the right way. This met our marks.", "The ratio c/a, against AlScN, AlBN, GaScN and ZnMgO films: 0.9% off on 20 values (mark 1.5%); the changes are 33% off; 12 of 12 go the right way. This met our marks.", "The HSE06 gap, against AlScN, AlBN, AlYN and ZnMgO films: 12% off on 13 values (mark 10%); the changes are 39% off; 7 of 8 go the right way. This missed our marks.", "The dopant's share past which rock salt is lower than wurtzite, against where it first appears in films: 33% off on 4 values (mark 25%). This missed our marks. It's 49% against 35 to 40% in AlScN, 37% against 58% in ZnMgO, and 19% against 30% in AlCrN.", "Other dopants weren't checked, nor the effects of vacancies or strain.", "VASP's r²SCAN+rVV10 differs by 1% on 7 energies (of 339 meV per formula unit on average).", "In undoped crystals, on 33 energies (of 350 meV per formula unit on average), the differences from the RPA are 3% for r²SCAN+rVV10, 5% for r²SCAN, 9% for PBEsol, 6% for LDA and 4% for HSE06.", "A doped cell's stress-free phases are searched twice, the second time harder. So a lower form may remain.", "Another quasi-random arrangement of the dopants changed 36 energies between phases by 5% on average, and 27 meV per formula unit at most."], "energy_over_the_wurtzite_phase_meV_per_formula_unit": {"layered hexagonal (held flat)": {"r²SCAN+rVV10": 343.3, "r²SCAN": 350.8, "PBEsol": 296.4, "LDA": 297.3, "HSE06": 337.7, "r²SCAN+rVV10 in VASP": 343.3, "methods_agree_on_the_sign": "yes"}}, "lowest_of_these": {"r²SCAN+rVV10": "wurtzite", "r²SCAN": "wurtzite", "PBEsol": "wurtzite", "LDA": "wurtzite", "HSE06": "wurtzite", "r²SCAN+rVV10 in VASP": "wurtzite"}, "changes": {"from": "Al0.75Sc0.25N with Y on 8.33% of the cation sites, as a (0001) film at 0% biaxial strain", "the layered hexagonal (held flat) phase's energy over the wurtzite phase's, in meV per formula unit": {"r²SCAN+rVV10": 68.4, "r²SCAN": 67.4, "PBEsol": 66.2, "LDA": 68.6, "HSE06": 67.2, "methods_agree_on_the_sign": "yes"}, "the wurtzite phase's gap, in eV": {"r²SCAN+rVV10": 0.07, "r²SCAN": 0.06, "PBEsol": 0.08, "LDA": 0.09, "HSE06": 0.08, "methods_agree_on_the_sign": "yes"}, "the wurtzite phase's last filled and first empty levels, in eV": {"HSE06": [-0.03, 0.05]}}, "phases": {"wurtzite": {"search": "PET-MAD relaxed 17 starts, of which 17 kept this phase, and r²SCAN+rVV10 refined 1.", "r²SCAN+rVV10": {"a_A": 3.251, "c_A": 5.089, "c_over_a": 1.565, "mean_u": 0.3902, "least_and_most_buckling_of_a_column_A": [0.32, 0.68], "volume_per_cation_site_A3": 23.29, "by_element": {"Al": {"coordination": 4.0, "bond_A": 1.903, "bader_charge_e": 2.49}, "Y": {"coordination": 4.0, "bond_A": 2.195, "bader_charge_e": 1.96}, "Sc": {"coordination": 4.0, "bond_A": 2.077, "bader_charge_e": 1.88}, "N": {"coordination": 3.7, "bond_A": 1.943, "bader_charge_e": -2.29}}, "mean_stress_in_the_plane_GPa": -3.1}, "r²SCAN": {"a_A": 3.254, "c_A": 5.102}, "PBEsol": {"a_A": 3.257, "c_A": 5.075}, "LDA": {"a_A": 3.233, "c_A": 5.025}, "gap_eV": {"r²SCAN+rVV10": 3.7, "r²SCAN": 3.72, "PBEsol": 3.25, "LDA": 3.22, "HSE06": 4.58}}, "layered hexagonal (held flat)": {"r²SCAN+rVV10": {"a_A": 3.251, "c_A": 4.623, "c_over_a": 1.422, "mean_u": 0.5, "least_and_most_buckling_of_a_column_A": [0.0, 0.0], "volume_per_cation_site_A3": 21.16, "by_element": {"Al": {"coordination": 3.3, "bond_A": 1.833, "bader_charge_e": 2.51}, "Y": {"coordination": 4.3, "bond_A": 2.147, "bader_charge_e": 1.92}, "Sc": {"coordination": 4.1, "bond_A": 2.028, "bader_charge_e": 1.85}, "N": {"coordination": 3.3, "bond_A": 1.88, "bader_charge_e": -2.3}}, "mean_stress_in_the_plane_GPa": -30.5}, "r²SCAN": {"a_A": 3.254, "c_A": 4.65}, "PBEsol": {"a_A": 3.257, "c_A": 4.587}, "LDA": {"a_A": 3.233, "c_A": 4.53}, "gap_eV": {"r²SCAN+rVV10": 1.87, "r²SCAN": 1.93, "PBEsol": 1.41, "LDA": 1.34, "HSE06": 2.59}, "last_filled_and_first_empty_levels'_shifts_from_the_wurtzite_phase_eV": {"HSE06": [1.3, -0.69]}}}, "r²SCAN+rVV10_structure_of_the_wurtzite_phase": {"cell_A": [[9.753, 0.0, 0.0], [0.0, 11.262, 0.0], [0.0, 0.0, 10.177]], "fractional_positions": {"Al": "0.0009 0.0031 0.0002; 0.1612 0.2477 0.0118; 0.9995 0.1599 0.2516; 0.1624 0.4048 0.2525; 0.9939 0.9979 0.5006; 0.1554 0.2460 0.4969; 0.9976 0.1512 0.7506; 0.0005 0.4919 0.0124; 0.1606 0.9246 0.2563; 0.9981 0.5026 0.5046; 0.1589 0.7544 0.5138; 0.9902 0.6710 0.7517; 0.1608 0.9191 0.7464; 0.3336 0.1736 0.2637; 0.5041 0.4095 0.2638; 0.5101 0.2461 0.4997; 0.3307 0.4947 0.0204; 0.5004 0.7600 0.9973; 0.5070 0.9256 0.2567; 0.5075 0.7566 0.5042; 0.5009 0.9167 0.7453; 0.8408 0.2407 0.0049; 0.6669 0.1622 0.2564; 0.6730 0.9973 0.5035; 0.8350 0.2358 0.5008; 0.6741 0.1546 0.7463; 0.8330 0.7610 0.9946; 0.8313 0.9268 0.2521; 0.6702 0.5063 0.5080; 0.8347 0.7540 0.5094; 0.6709 0.6854 0.7481; 0.8389 0.9174 0.7483", "Y": "0.1699 0.4124 0.7574; 0.0012 0.6758 0.2460; 0.8359 0.4042 0.7371; 0.6653 0.5097 0.9885", "Sc": "0.1627 0.7523 0.9785; 0.3245 0.0002 0.0115; 0.4988 0.2482 0.9998; 0.3323 0.9950 0.4802; 0.3309 0.1565 0.7367; 0.4997 0.4150 0.7330; 0.3368 0.6793 0.2395; 0.3304 0.5018 0.4748; 0.3428 0.6715 0.7436; 0.6710 0.9955 0.9920; 0.8307 0.4055 0.2569; 0.6638 0.6785 0.2520", "N": "0.9998 0.0013 0.1904; 0.1651 0.2415 0.2001; 0.9975 0.1591 0.4369; 0.1462 0.4079 0.4417; 0.9992 0.9942 0.6869; 0.1478 0.2314 0.6800; 0.0027 0.1648 0.9429; 0.1672 0.4153 0.9768; 0.0065 0.4870 0.1968; 0.1769 0.7770 0.1773; 0.9981 0.6685 0.4629; 0.1449 0.9094 0.4408; 0.0036 0.5193 0.6868; 0.1533 0.7557 0.7071; 0.9797 0.6542 0.9474; 0.1548 0.9284 0.9304; 0.3334 0.0071 0.2284; 0.5022 0.2477 0.2095; 0.3332 0.1828 0.4512; 0.5190 0.4106 0.4527; 0.3314 0.9804 0.6866; 0.5180 0.2359 0.6859; 0.3177 0.1711 0.9439; 0.4748 0.4165 0.9370; 0.3341 0.4863 0.2162; 0.5017 0.7743 0.1821; 0.3321 0.6904 0.4520; 0.5204 0.9129 0.4405; 0.3377 0.5065 0.6721; 0.5150 0.7616 0.6868; 0.3479 0.6564 0.9602; 0.4896 0.9147 0.9309; 0.6659 0.0051 0.1986; 0.8330 0.2302 0.1930; 0.6698 0.1602 0.4430; 0.8321 0.4114 0.4717; 0.6690 0.9931 0.6954; 0.8370 0.2150 0.6819; 0.6809 0.1706 0.9325; 0.8520 0.4007 0.9595; 0.6549 0.4989 0.2064; 0.8234 0.7745 0.1790; 0.6712 0.6694 0.4562; 0.8334 0.9160 0.4423; 0.6627 0.5240 0.7004; 0.8354 0.7578 0.6947; 0.6666 0.6997 0.9351; 0.8522 0.9171 0.9335"}}, "run_times": ["one phase's search with PET-MAD, and its r²SCAN+rVV10 relaxations in our DFT code, 2 runs (96 atoms): 111 to 178 s each on 8 vCPUs (AMD EPYC).", "one phase's r²SCAN+rVV10 relaxations in our DFT code as a clamped film, with starts and steps from PET-MAD (96 atoms): 117 s on 8 vCPUs (AMD EPYC).", "one route's r²SCAN+rVV10 relaxations and elastic bands in our DFT code, with starts and steps from PET-MAD (96 atoms): 1,376 s on 8 vCPUs (Intel Xeon).", "r²SCAN+rVV10 single points in our DFT code, with a search for lower electronic states and Bader charges (96 atoms): 695 s on 8 vCPUs (Intel Xeon).", "the phases, bands and saddle relaxed again in r²SCAN, in our DFT code, with steps from PET-MAD (96 atoms): 674 s on 8 vCPUs (AMD EPYC).", "r²SCAN single points in our DFT code, with a search for lower electronic states (96 atoms): 726 s on 8 vCPUs (Intel Xeon).", "the phases, bands and saddle relaxed again in PBEsol, in our DFT code, with steps from PET-MAD (96 atoms): 360 s on 8 vCPUs (AMD EPYC).", "PBEsol single points in our DFT code, with a search for lower electronic states (96 atoms): 161 s on 8 vCPUs (Intel Xeon).", "the phases, bands and saddle relaxed again in LDA, in our DFT code, with steps from PET-MAD (96 atoms): 877 s on 8 vCPUs (Intel Xeon).", "LDA single points in our DFT code, with a search for lower electronic states (96 atoms): 63 s on 8 vCPUs (Intel Xeon).", "HSE06 single points in our DFT code, with a search for lower electronic states (96 atoms): 26 s on one H100."]}